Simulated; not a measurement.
{"formula": "Co2AsTe", "space_group": "P-6m2", "property": "optical response and colour of a metal", "method": {"name": "r²SCAN", "program": "dft", "known_error": "In our tests on 21 metals, its reflectance near 633 nm missed the measured one by 4 percentage points in the median, but by 19 to 28 in copper, TiN and AuAl₂, and in an earlier test by 38 in VN."}, "notes": ["The spectrum is that of independent particles, without local fields or spin–orbit coupling. The free electrons' damping isn't calculated, but taken as 0.1 eV. The transitions between bands are smeared by 0.1 eV, and their lifetimes, which would smooth peaks and dips, are left out.", "A reflectance is a flat surface's at normal incidence, and the colour is that of its mirror reflection in daylight. They and ε are means over polarisations. The film is free-standing and has that mean ε, and the sunlight is AM1.5G. The sphere is far smaller than the wavelength, and a value for a range is a mean over photon energy.", "These are the figures of the magnetic order that is given, and can change much with that order. The plasma energy and colour can be far off if the moments are false.", "The lowest plasmon is taken as the first energy at which ε₁ rises through zero with an ε₂ under 2, or under 5 if that zero is sharp. The strongest peak of energy loss can lie far higher. Over 8 eV ε₁ often grazes zero, so the plasmon can be many eV wide, and another zero could have counted. Its energy hasn't been tested against measurement.", "The remaining notes are on the crystal's structure and ground state.", "r²SCAN can give a metal moments that are too large, or that the real one lacks, and can choose the wrong order.", "r²SCAN puts the magnetic metals Cr, Fe and Co too low in energy beside many of their compounds, so this crystal's energy above the hull may be too high."], "values": {"unscreened_plasma_energy_of_free_electrons_eV": 4.33, "least_unscreened_plasma_energy_over_polarisations_eV": 4.19, "polarisation_of_plasmon_and_onset": "none, as they are those of the mean ε", "lowest_plasmon_eV": 19.87, "interband_onset_eV": null, "reflectance_percent": {"450 nm": 44, "550 nm": 58, "633 nm": 59, "650 nm": 59}, "permittivity_at_633_nm": {"ε1": -5.9, "ε2": 19}, "interband_ε2": {"0.5 eV": 126, "0.75 eV": 48, "1 eV": 27, "1.25 eV": 22, "1.5 eV": 28, "2 eV": 18, "3 eV": 8.2, "5 eV": 13}, "plasmonic_quality_−ε1/ε2_at_633_nm": 0.32, "colour_CIELAB": {"L*": 80, "a*": -3, "b*": 13, "C*": 13}, "sunlight_absorbed_by_an_opaque_piece_percent": 39, "daylight_through_a_10_nm_film_percent": 30, "width_of_hyperbolic_range_eV": 0.0, "absorption_of_a_small_sphere_in_water_um2_per_um3": {"400 to 700 nm": 22, "700 to 1350 nm": 5.5}, "mean_interband_ε2_from_800_to_2500_nm": 43}, "structure": {"cell": {"a": 3.876, "c": 5.086}, "sites": [["Co", "2g", 0, 0, 0.2318], ["As", "1c", "1/3", "2/3", 0], ["Te", "1f", "2/3", "1/3", 0.5]], "relaxed_in": "r²SCAN", "starting_structure": "a calculated one from the Alexandria database"}, "ground_state": {"method": "r²SCAN", "program": "dft", "energy_above_hull_meV_per_atom": 127, "magnetic_order": "ferromagnetic"}, "notes_on_the_results": {"notes": ["The free electrons' plasma energy is 4.33 eV (4.4 across c and 4.2 along c). The mean ε₁ first rises through zero at 3.05 eV, but with an ε₂ of 7.9 that is too damped to count as a plasmon. The lowest zero that is sharp, or has little loss, is the plasmon at 19.87 eV.", "Up to 8 eV, the mean ε₂ of the transitions between bands has local peaks of 125 at 0.4 eV, 31 at 1.4 eV and 13 at 5.0 eV. It is already over 1 at 0.3 eV, the lowest energy that is looked at, so no onset is given. A clear window, in which it stays under 1 just above the plasmon, is looked for only where the plasmon lies under 5 eV.", "At 633 nm, depending on the polarisation, it reflects 57% across c and 64% along c, a contrast of 7 points.", "The absorption of a small sphere of it in water has no strong, clear peak between 0.5 and 5 eV. The sphere's plasmon needs ε₁ near −3.5 and a small ε₂.", "From 2.77 eV to 3.16 eV, ε₁ is negative for one polarisation and positive for another, and that is the widest of several such stretches. But to count as hyperbolic it has to be larger in size than ε₂ in both, and no such range is 0.05 eV wide. Within that stretch it comes nearest at 2.91 eV, where ε is −1.8 + 9.7i across c and 1.3 + 6.8i along c."]}, "run_times": {"this_property": ["r²SCAN single point with independent-particle optics (4 atoms, 3,900 k-points, 67 bands, k·p interpolation between the k-points, spin-polarised): 3.5 min on 4 vCPUs (Intel Xeon)."]}}